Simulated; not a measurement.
{"formula": "Ho2HfS5", "space_group": "Pnma", "property": "electric field gradients and quadrupole couplings", "method": {"name": "r²SCAN", "program": "our DFT code", "known_error": "In our tests on 74 crystals, 83 quadrupole couplings of various elements lay typically 10% from the measured ones, and within 25% four times in five, though small ones can be far off."}, "notes": ["The gradients are for atoms at rest. Vzz is the tensor's principal value of largest size. A coupling is the size of eQVzz/h, for the isotope's tabulated quadrupole moment Q (Stone, IAEA, INDC(NDS)-0833, 2021). A site's number counts its element's sites in the structure's order.", "Spin–orbit coupling is left out, which can move the gradients at and beside Hf. In our tests it moved some heavy elements' by next to nothing, and Bi's in Bi₂Se₃ by over half.", "Any hyperfine field from the 4f moments of Ho is left out.", "The remaining notes are on the crystal's structure and ground state.", "Ho is calculated as trivalent, with its 4f electrons held in the core, so their moment and levels are left out. Its PAW file is pslibrary's, regenerated with an added f projector that was set by agreement with VASP.", "The gap in r²SCAN is typically 20 to 30% too narrow, by our tests.", "The ground state's values with spin–orbit coupling are our DFT code's without it, plus the changes that VASP finds in r²SCAN, since our DFT code can't add it with our PAW files that hold 4f electrons in the core."], "caution": "Some of these results are doubtful; see the notes after them.", "structure": {"cell": {"a": 11.51, "b": 7.686, "c": 7.224}, "sites": [["Ho", "8d", 0.179, 0.0028, 0.0204], ["Hf", "4c", 0.4949, 0.25, 0.0754], ["S", "4c", 0.2076, 0.25, 0.3092], ["S", "4c", 0.319, 0.25, 0.8311], ["S", "4c", 0.4968, 0.25, 0.448], ["S", "8d", 0.0947, 0.0359, 0.6601]], "relaxed_in": "r²SCAN", "starting_structure": "a calculated one from the Materials Project"}, "values": {"sites": {"Ho": {"Vzz_1e21_V_per_m2": null}, "Hf": {"Vzz_1e21_V_per_m2": -10.5, "asymmetry": 0.8, "isotope": "177Hf", "quadrupole_coupling_size_MHz": 856, "highest_NQR_line_MHz": 171}, "S1": {"Vzz_1e21_V_per_m2": 1.95, "asymmetry": 0.23, "Vzz_axis": "along b", "isotope": "33S", "quadrupole_coupling_size_MHz": 3.28, "highest_NQR_line_MHz": 1.65}, "S2": {"Vzz_1e21_V_per_m2": 1.24, "asymmetry": 0.93, "Vzz_axis": "at 54° to its shortest bond (to Hf)", "isotope": "33S", "quadrupole_coupling_size_MHz": 2.08, "highest_NQR_line_MHz": 1.18}, "S3": {"Vzz_1e21_V_per_m2": -0.83, "asymmetry": 0.78, "Vzz_axis": "at 28° to its shortest bond (to Hf)", "isotope": "33S", "quadrupole_coupling_size_MHz": 1.39, "highest_NQR_line_MHz": 0.763}, "S4": {"Vzz_1e21_V_per_m2": 2.42, "asymmetry": 0.59, "Vzz_axis": "at 88° to its shortest bond (to Hf)", "isotope": "33S", "quadrupole_coupling_size_MHz": 4.07, "highest_NQR_line_MHz": 2.15}}}, "ground_state": {"method": "r²SCAN", "program": "our DFT code", "energy_above_hull_meV_per_atom": 15, "magnetic_order_without_4f_moments": "none"}, "notes_on_the_results": {"notes": ["In 10²¹ V/m², Vzz comes out as +7.61 (asymmetry 0.76) at Ho. That isn't given as a value, since the 4f electrons are frozen as a round shell, which leaves out their own gradient.", "By Löwdin's projections, S1's p orbital along the axis of Vzz holds 1.56 electrons, and the two across it 1.58 each on average; S2's p orbital along the axis of Vzz holds 1.58 electrons, and the two across it 1.60 each on average; S4's p orbital along the axis of Vzz holds 1.55 electrons, and the two across it 1.58 each on average. These counts move charge from anions to cations, so they compare only between sites with like neighbours, and to about 0.03 electron. In our tests an imbalance of under 0.2 electron followed the gradient poorly.", "Where the asymmetry is near 1, Vzz's sign and axis say little."]}, "run_times": {"this_property": ["Our DFT code, r²SCAN single point with electric field gradients (32 atoms, 72 k-points): 18 s on 16 vCPUs (AMD EPYC).", "Our DFT code, r²SCAN single point (32 atoms, 72 k-points): 32 s on 16 vCPUs (AMD EPYC).", "Together these used 13 vCPU-minutes."]}}